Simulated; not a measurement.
{"material": "BiGaO₃/Ca₀.₅Pb₀.₅Hf₀.₇₅Ti₀.₂₅O₃ on KTaO₃(001)", "family": "junctions of perovskite oxides", "design": {"substrate": "KTaO3", "face": "001", "first": "BiGaO3", "second": "Ca0.5Pb0.5Hf0.75Ti0.25O3"}, "junction": "BiGaO₃/Ca₀.₅Pb₀.₅Hf₀.₇₅Ti₀.₂₅O₃ on KTaO₃(001)", "structure": "perovskite", "substrate": "KTaO₃", "face": "(001)", "method": {"program": "dft", "version": "0.2.0 for most permittivities and relaxations of superlattices", "settings": "PAW at 520 eV. Each layer is relaxed in r²SCAN as a strained bulk crystal. Its band edges are those of a dielectric-dependent hybrid, which is PBE0 with its share of exact exchange set once to the inverse of the layer's electronic permittivity in r²SCAN. r²SCAN adds the shifts from a finer k-mesh and from spin–orbit coupling. The potentials at the atoms of an r²SCAN superlattice line up the two layers, whose middles are held while the interfaces relax, and the barriers are the mean of its two interfaces'."}, "check_against_measurements": {"summary": "The barrier for holes was compared with five measured junctions (Schafranek et al., 2011; Treske et al., 2015; Baniecki et al., 2017; Kim et al., 2019; Hoffmann et al., 2026), which are too few for a verdict. Two of the five are photoemission values that their authors think 0.3 and 0.4 eV too small, and two more junctions were left out since laboratories disagree. Its mean error was 0.58 eV in a value, more than the measured values' mean size of 0.34 eV, and 0.43 eV in a change between two junctions, which beats predicting no change (0.73 eV) only through one of the five. Two barriers calculated as 1.1 eV were measured as 0.16 and 0.30 eV, and one calculated as −0.54 eV as 0.15 eV. HSE06, which hadn't been chosen beforehand, did better on the same five, with 0.37 eV in a value and 0.16 eV in a change. The barrier for electrons did worse than predicting no change, with a mean error of 1.2 eV on six junctions, whose values were derived from valence offsets and gaps, or from tunnelling fits that their authors call underestimates (Kim et al., 2017 and 2019; Cho et al., 2021). Alloys and the gaps are unchecked.", "properties": {"barrier for holes": {"bar": "missed, with too few cases, an error in a change of 0.43 eV, against a bar of 0.35 and 0.73 for predicting no change, and an error in a value of 0.58 eV, against a bar of 0.17", "least_change_taken_as_resolved": "0.75 eV"}}, "failed": {"barrier for electrons": "an error in a change of 0.83 eV, against a bar of 0.13 and 0.27 for predicting no change"}}, "warnings": "An alloy is one small ordered cell, the interfaces are undoped, and the atoms don't vibrate. Whether a layer could be grown, or would relax its strain, separate or take another structure, is untested. Each bulk layer keeps a centre of inversion, so a ferroelectric is calculated unpolarised. The superlattice's free planes can polarise. In five junctions with a titanate, barring their moves in the plane changed the r²SCAN line-up by up to 0.05 eV. Relaxed in the DFT code's r²SCAN, eleven alloys' lattice constants lay from 0.1% below to 0.8% above the interpolated ones, so an alloy's strains can be out by that much. Two B cations in equal amounts are in rock-salt order, whose gap may be far from a random alloy's. The layers share an AO plane at one interface and a BO₂ plane at the other, and the barriers are the mean of the two. Those planes leave no charge even where the cations' valences differ, so any electron gas is left out.", "definitions": "The barrier for electrons is the second layer's conduction edge less the first's, and that for holes is the first's valence edge less the second's. Of the four methods, the last is the result, and the only one that the check against measurements speaks of. The substrate only sets the lattice in the plane. Strain is positive under tension, against a lattice that in an alloy is interpolated linearly between calculated ones.", "barriers_from_the_first_layer_into_the_second_eV": {"r²SCAN": {"electrons": -0.418, "holes": -0.204}, "HSE06": {"electrons": -0.036, "holes": -0.324}, "dielectric-dependent hybrid": {"electrons": -0.024, "holes": -0.152}, "that hybrid with spin–orbit coupling": {"electrons": 0.597, "holes": -0.193}}, "calculated_alignment": "staggered (type II)", "layers": [{"material": "BiGaO₃", "is_an_ordered_model_of_an_alloy": false, "strains_along_the_cell_vectors_in_the_plane_percent": [2.88, 2.88], "principal_strains_in_the_plane_percent": [2.88, 2.88], "strain_along_the_growth_percent": -2.89, "mean_bonds_A": {"Ga–O": 2.021}, "mean_B_O_B_angles_degrees": {"in the plane": 152.3, "across the plane": 148.8}, "electronic_permittivity_r2scan": 6.31, "share_of_exact_exchange": 0.159, "orbitals_of_the_edges_r2scan": {"valence": {"O 2s": 0.008, "O 2p": 0.83, "Ga 4p": 0.008, "Bi 6s": 0.146}, "conduction": {"O 2s": 0.116, "O 2p": 0.198, "Bi 6p": 0.683}}, "gap_eV": {"r²SCAN": 2.898, "HSE06": 3.499, "dielectric-dependent hybrid": 3.568, "that hybrid with spin–orbit coupling": 2.961}, "structure_before_relaxing_A": {"symbols": ["O", "O", "O", "O", "O", "O", "O", "O", "O", "O", "O", "O", "Ga", "Ga", "Ga", "Ga", "Bi", "Bi", "Bi", "Bi"], "cell": [[5.643, 0.0, 0.0], [0.0, 5.643, 0.0], [0.0, 0.0, 7.625946]], "positions": [[1.269675, 1.551825, -0.190648], [4.091175, 1.269675, 0.190648], [1.551825, 4.373325, -0.190648], [4.373325, 4.091175, 0.190648], [0.282151, 0.0, 1.906487], [2.539349, 2.8215, 1.906487], [1.269675, 1.551825, 4.003621], [4.091175, 1.269675, 3.622325], [1.551825, 4.373325, 4.003621], [4.373325, 4.091175, 3.622325], [-0.282151, 0.0, 5.71946], [3.103651, 2.8215, 5.71946], [0.0, 0.0, 0.0], [2.8215, 2.8215, 0.0], [0.0, 0.0, 3.812973], [2.8215, 2.8215, 3.812973], [2.8215, 0.0, 1.906487], [0.0, 2.8215, 1.906487], [2.8215, 0.0, 5.71946], [0.0, 2.8215, 5.71946]]}, "structure_after_relaxing_A": {"symbols": ["O", "O", "O", "O", "O", "O", "O", "O", "O", "O", "O", "O", "Ga", "Ga", "Ga", "Ga", "Bi", "Bi", "Bi", "Bi"], "cell": [[5.643, 0.0, 0.0], [0.0, 5.643, 0.0], [0.0, 0.0, 7.532472]], "positions": [[1.154815, 1.651807, 7.188948], [3.976315, 1.169693, 0.343523], [1.666685, 4.473307, 7.188948], [4.488185, 3.991193, 0.343523], [0.504042, 0.14703, 1.883118], [2.317458, 2.96853, 1.883118], [1.154815, 1.651807, 4.109759], [3.976315, 1.169693, 3.422713], [1.666685, 4.473307, 4.109759], [4.488185, 3.991193, 3.422713], [5.138958, -0.14703, 5.649354], [3.325542, 2.67447, 5.649354], [0.0, -0.0, -0.0], [2.8215, 2.8215, -0.0], [0.0, -0.0, 3.766236], [2.8215, 2.8215, 3.766236], [2.86376, -0.252214, 1.883118], [-0.04226, 2.569286, 1.883118], [2.77924, 0.252214, 5.649354], [0.04226, 3.073714, 5.649354]]}}, {"material": "Ca₀.₅Pb₀.₅Hf₀.₇₅Ti₀.₂₅O₃", "is_an_ordered_model_of_an_alloy": true, "strains_along_the_cell_vectors_in_the_plane_percent": [-0.41, -0.41], "principal_strains_in_the_plane_percent": [-0.41, -0.41], "strain_along_the_growth_percent": 0.47, "mean_bonds_A": {"Hf–O": 2.078, "Ti–O": 1.983}, "mean_B_O_B_angles_degrees": {"in the plane": 154.1, "across the plane": 154.6}, "electronic_permittivity_r2scan": 5.25, "share_of_exact_exchange": 0.191, "orbitals_of_the_edges_r2scan": {"valence": {"O 2p": 0.737, "Pb 6s": 0.254}, "conduction": {"O 2p": 0.029, "Hf 5d": 0.185, "Ti 3d": 0.764, "Pb 6p": 0.014}}, "gap_eV": {"r²SCAN": 2.276, "HSE06": 3.139, "dielectric-dependent hybrid": 3.392, "that hybrid with spin–orbit coupling": 3.365}, "structure_before_relaxing_A": {"symbols": ["O", "O", "O", "O", "O", "O", "O", "O", "O", "O", "O", "O", "Hf", "Hf", "Hf", "Ti", "Ca", "Pb", "Ca", "Pb"], "cell": [[5.643, 0.0, 0.0], [0.0, 5.643, 0.0], [0.0, 0.0, 8.03258]], "positions": [[1.269675, 1.551825, -0.200813], [4.091175, 1.269675, 0.200813], [1.551825, 4.373325, -0.200813], [4.373325, 4.091175, 0.200813], [0.282152, 0.0, 2.008145], [2.539348, 2.8215, 2.008145], [1.269675, 1.551825, 4.217103], [4.091175, 1.269675, 3.815477], [1.551825, 4.373325, 4.217103], [4.373325, 4.091175, 3.815477], [-0.282152, 0.0, 6.024435], [3.103652, 2.8215, 6.024435], [0.0, 0.0, 0.0], [2.8215, 2.8215, 0.0], [0.0, 0.0, 4.01629], [2.8215, 2.8215, 4.01629], [2.8215, 0.0, 2.008145], [0.0, 2.8215, 2.008145], [2.8215, 0.0, 6.024435], [0.0, 2.8215, 6.024435]]}, "structure_after_relaxing_A": {"symbols": ["O", "O", "O", "O", "O", "O", "O", "O", "O", "O", "O", "O", "Hf", "Hf", "Hf", "Ti", "Ca", "Pb", "Ca", "Pb"], "cell": [[5.643, 0.0, 0.0], [0.0, 5.643, 0.0], [0.037714, 0.052734, 8.050778]], "positions": [[1.184015, 1.728282, 7.764843], [3.926348, 1.110023, 0.395849], [1.754366, 4.585711, 7.654929], [4.496699, 3.967452, 0.285934], [0.507084, -0.019402, 2.018893], [2.472992, 3.030038, 2.075977], [1.341169, 1.607506, 4.303311], [4.003787, 1.268162, 3.686264], [1.676927, 4.427572, 4.364513], [4.339545, 4.088228, 3.747467], [5.17363, 0.072136, 6.031884], [3.207722, 2.665696, 5.9748], [-0.0, 0.0, 0.0], [2.8215, 2.8215, -0.0], [0.018857, 0.026367, 4.025389], [2.840357, 2.847867, 4.025389], [2.854597, -0.190175, 2.09963], [-0.036502, 2.736783, 2.058072], [2.826117, 0.242909, 5.951148], [0.074216, 2.958951, 5.992706]]}}], "superlattice": {"thicknesses_A": {"BiGaO₃": 20.7, "Ca₀.₅Pb₀.₅Hf₀.₇₅Ti₀.₂₅O₃": 26.2}, "atoms_held": [1, 3, 6, 8, 11, 14, 17, 20, 23, 26, 29, 31, 34, 36, 39, 42, 45, 48, 51, 53, 56, 59, 63, 66, 70, 73, 76, 79, 82, 85, 89, 92, 95, 98, 102, 105, 108, 111, 115, 118], "structure_before_relaxing_A": {"symbols": ["O", "O", "O", "O", "O", "O", "O", "O", "O", "O", "O", "O", "O", "O", "O", "O", "O", "O", "O", "O", "O", "O", "O", "O", "O", "O", "O", "O", "O", "O", "O", "O", "O", "Ga", "Ga", "Ga", "Ga", "Ga", "Ga", "Ga", "Ga", "Ga", "Ga", "Ga", "Bi", "Bi", "Bi", "Bi", "Bi", "Bi", "Bi", "Bi", "Bi", "Bi", "Bi", "O", "O", "O", "O", "O", "O", "O", "O", "O", "O", "O", "O", "O", "O", "O", "O", "O", "O", "O", "O", "O", "O", "O", "O", "O", "O", "O", "O", "O", "O", "O", "O", "O", "O", "O", "O", "O", "O", "O", "Hf", "Hf", "Hf", "Hf", "Hf", "Hf", "Hf", "Hf", "Hf", "Hf", "Ti", "Ti", "Ti", "Ca", "Ca", "Ca", "Pb", "Pb", "Pb", "Ca", "Ca", "Ca", "Ca", "Pb", "Pb", "Pb"], "cell": [[5.643, 0.0, 0.0], [0.0, 5.643, 0.0], [0.12257, 0.171386, 46.879326]], "positions": [[1.277385, 1.823192, 46.535803], [1.154815, 1.651807, 7.188948], [1.154815, 1.651807, 14.72142], [3.976315, 1.169693, 7.875995], [3.976315, 1.169693, 15.408467], [1.789256, 4.644692, 46.535803], [1.666685, 4.473307, 7.188948], [1.666685, 4.473307, 14.72142], [4.488185, 3.991193, 7.875995], [4.488185, 3.991193, 15.408467], [0.504042, 0.14703, 1.883118], [0.504042, 0.14703, 9.41559], [0.504042, 0.14703, 16.948062], [2.317458, 2.96853, 1.883118], [2.317458, 2.96853, 9.41559], [2.317458, 2.96853, 16.948062], [1.154815, 1.651807, 4.109759], [1.154815, 1.651807, 11.642231], [1.154815, 1.651807, 19.174703], [3.976315, 1.169693, 3.422713], [3.976315, 1.169693, 10.955185], [3.976315, 1.169693, 18.487657], [1.666685, 4.473307, 4.109759], [1.666685, 4.473307, 11.642231], [1.666685, 4.473307, 19.174703], [4.488185, 3.991193, 3.422713], [4.488185, 3.991193, 10.955185], [4.488185, 3.991193, 18.487657], [5.138958, 5.49597, 5.649354], [5.138958, 5.49597, 13.181826], [3.325542, 2.67447, 5.649354], [3.325542, 2.67447, 13.181826], [3.325542, 2.67447, 20.714298], [-0.0, -0.0, 0.0], [5.643, 5.643, 7.532472], [5.643, 5.643, 15.064944], [2.8215, 2.8215, 7.532472], [2.8215, 2.8215, 15.064944], [5.643, 5.643, 3.766236], [5.643, 5.643, 11.298708], [5.643, 5.643, 18.83118], [2.8215, 2.8215, 3.766236], [2.8215, 2.8215, 11.298708], [2.8215, 2.8215, 18.83118], [2.86376, 5.390786, 1.883118], [2.86376, 5.390786, 9.41559], [2.86376, 5.390786, 16.948062], [5.60074, 2.569286, 1.883118], [5.60074, 2.569286, 9.41559], [5.60074, 2.569286, 16.948062], [2.77924, 0.252214, 5.649354], [2.77924, 0.252214, 13.181826], [0.04226, 3.073714, 5.649354], [0.04226, 3.073714, 13.181826], [5.68526, 3.073714, 20.714298], [1.155729, 1.688731, 22.441058], [1.193443, 1.741465, 30.491836], [1.231158, 1.794199, 38.542614], [3.935777, 1.123206, 23.122842], [3.97349, 1.17594, 31.17362], [4.011204, 1.228674, 39.224398], [3.926348, 1.110023, 0.395849], [1.72608, 4.54616, 22.331144], [1.763794, 4.598894, 30.381922], [1.801508, 4.651628, 38.4327], [4.506128, 3.980636, 23.012927], [4.543842, 4.03337, 31.063705], [4.581556, 4.086104, 39.114483], [4.496699, 3.967452, 0.285934], [0.516512, 5.636782, 24.745886], [0.554226, 5.689516, 32.796664], [0.59194, 5.74225, 40.847442], [2.482421, 3.043222, 24.80297], [2.520134, 3.095956, 32.853748], [2.557849, 3.148689, 40.904526], [1.350598, 1.62069, 27.030304], [1.388312, 1.673424, 35.081082], [1.426026, 1.726157, 43.13186], [4.013216, 1.281345, 26.413257], [4.05093, 1.334079, 34.464035], [4.088644, 1.386814, 42.514813], [1.686356, 4.440756, 27.091506], [1.72407, 4.49349, 35.142284], [1.761784, 4.546224, 43.193062], [4.348974, 4.101412, 26.47446], [4.386688, 4.154146, 34.525238], [4.424402, 4.20688, 42.576016], [5.145344, 5.675585, 20.708099], [5.183058, 5.72832, 28.758877], [5.220773, 0.138053, 36.809655], [5.258486, 0.190787, 44.860433], [3.21715, 2.67888, 28.701793], [3.254865, 2.731614, 36.752571], [3.292578, 2.784348, 44.803349], [5.652428, 5.656184, 22.726993], [5.690142, 5.708918, 30.777771], [5.727856, 5.761651, 38.828549], [2.830928, 2.834683, 22.726993], [2.868642, 2.887418, 30.777771], [2.906356, 2.940152, 38.828549], [2.8215, 2.8215, 0.0], [5.671286, 5.68255, 26.752382], [5.709, 5.735284, 34.80316], [5.746713, 5.788018, 42.853938], [2.849786, 2.86105, 26.752382], [2.887499, 2.913784, 34.80316], [2.925214, 2.966518, 42.853938], [2.864026, 5.466008, 24.826623], [2.90174, 5.518742, 32.877401], [2.939454, 5.571476, 40.928179], [5.615927, 2.749966, 24.785065], [5.65364, 2.8027, 32.835843], [5.691354, 2.855434, 40.886621], [2.797832, 0.203358, 20.627363], [2.835546, 0.256092, 28.678141], [2.873259, 0.308826, 36.728919], [2.910974, 0.36156, 44.779697], [0.083644, 2.972134, 28.719699], [0.121358, 3.024868, 36.770477], [0.159072, 3.077603, 44.821255]]}, "structure_after_relaxing_A": {"symbols": ["O", "O", "O", "O", "O", "O", "O", "O", "O", "O", "O", "O", "O", "O", "O", "O", "O", "O", "O", "O", "O", "O", "O", "O", "O", "O", "O", "O", "O", "O", "O", "O", "O", "Ga", "Ga", "Ga", "Ga", "Ga", "Ga", "Ga", "Ga", "Ga", "Ga", "Ga", "Bi", "Bi", "Bi", "Bi", "Bi", "Bi", "Bi", "Bi", "Bi", "Bi", "Bi", "O", "O", "O", "O", "O", "O", "O", "O", "O", "O", "O", "O", "O", "O", "O", "O", "O", "O", "O", "O", "O", "O", "O", "O", "O", "O", "O", "O", "O", "O", "O", "O", "O", "O", "O", "O", "O", "O", "O", "Hf", "Hf", "Hf", "Hf", "Hf", "Hf", "Hf", "Hf", "Hf", "Hf", "Ti", "Ti", "Ti", "Ca", "Ca", "Ca", "Pb", "Pb", "Pb", "Ca", "Ca", "Ca", "Ca", "Pb", "Pb", "Pb"], "cell": [[5.643, 0.0, 0.0], [0.0, 5.643, 0.0], [0.12257, 0.171386, 46.879326]], "positions": [[1.242871, 1.824335, 46.649783], [1.154815, 1.651807, 7.188948], [1.110722, 1.65539, 14.744578], [3.976315, 1.169693, 7.875995], [3.907006, 1.148582, 15.369377], [1.73975, 4.699597, 46.399139], [1.666685, 4.473307, 7.188948], [1.605988, 4.43626, 14.703876], [4.488185, 3.991193, 7.875995], [4.395492, 4.067087, 15.441254], [0.353313, 0.199581, 1.88497], [0.504042, 0.14703, 9.41559], [0.453471, 0.183149, 16.946535], [2.331479, 2.918159, 1.903135], [2.317458, 2.96853, 9.41559], [2.329686, 2.897388, 16.964163], [1.060752, 1.661838, 4.033262], [1.154815, 1.651807, 11.642231], [1.07788, 1.681662, 19.09466], [3.914233, 1.226618, 3.468937], [3.976315, 1.169693, 10.955185], [3.945761, 1.11507, 18.479984], [1.519773, 4.364063, 4.184829], [1.666685, 4.473307, 11.642231], [1.569475, 4.407137, 19.249663], [4.308635, 4.178895, 3.3904], [4.488185, 3.991193, 10.955185], [4.504564, 3.935987, 18.576965], [5.131902, 5.56219, 5.66583], [5.138958, 5.49597, 13.181826], [3.238112, 2.625435, 5.644995], [3.325542, 2.67447, 13.181826], [3.287023, 2.618312, 20.717517], [0.040642, -0.02897, -0.151968], [5.643, 5.643, 7.532472], [5.6405, 5.621243, 15.055891], [2.8215, 2.8215, 7.532472], [2.83951, 2.84779, 15.072922], [5.687704, 5.588939, 3.789552], [5.643, 5.643, 11.298708], [5.625581, 5.653397, 18.859622], [2.855383, 2.908062, 3.757273], [2.8215, 2.8215, 11.298708], [2.858512, 2.811626, 18.850302], [3.120993, 5.495813, 1.848016], [2.86376, 5.390786, 9.41559], [2.956719, 5.442519, 16.912117], [5.781265, 2.404758, 1.899513], [5.60074, 2.569286, 9.41559], [5.749893, 2.499355, 16.977465], [2.91728, 0.315148, 5.617446], [2.77924, 0.252214, 13.181826], [0.191856, 3.055827, 5.66983], [0.04226, 3.073714, 13.181826], [5.71682, 3.158401, 20.549218], [1.162437, 1.685856, 22.336367], [1.193443, 1.741465, 30.491836], [1.230219, 1.791885, 38.534706], [3.926565, 1.131074, 23.150935], [3.97349, 1.17594, 31.17362], [4.008729, 1.232039, 39.219679], [4.046286, 1.229307, 0.287519], [1.673067, 4.5102, 22.332099], [1.763794, 4.598894, 30.381922], [1.798953, 4.652351, 38.429362], [4.46236, 4.028613, 23.071631], [4.543842, 4.03337, 31.063705], [4.574142, 4.087661, 39.107438], [4.398495, 4.163896, 0.260788], [0.542353, 5.651271, 24.744699], [0.554226, 5.689516, 32.796664], [0.585048, 5.755623, 40.843161], [2.474357, 3.030313, 24.82296], [2.520134, 3.095956, 32.853748], [2.551907, 3.143392, 40.884616], [1.365745, 1.621669, 27.048148], [1.388312, 1.673424, 35.081082], [1.405383, 1.740445, 43.098241], [4.030434, 1.290648, 26.41717], [4.05093, 1.334079, 34.464035], [4.071472, 1.377898, 42.497726], [1.699665, 4.447148, 27.094178], [1.72407, 4.49349, 35.142284], [1.759384, 4.547434, 43.160341], [4.36272, 4.108985, 26.46356], [4.386688, 4.154146, 34.525238], [4.409784, 4.206736, 42.569372], [5.123546, 5.519184, 20.724583], [5.187936, 5.722858, 28.757968], [5.220773, 0.138053, 36.809655], [5.291343, 0.235736, 44.858454], [3.227871, 2.68449, 28.708099], [3.254865, 2.731614, 36.752571], [3.251737, 2.77359, 44.752647], [5.64336, 5.702517, 22.735895], [5.690142, 5.708918, 30.777771], [5.724501, 5.759121, 38.831179], [2.82483, 2.838028, 22.741996], [2.868642, 2.887418, 30.777771], [2.904441, 2.940006, 38.808626], [2.823161, 2.886875, -0.13885], [5.682585, 5.694017, 26.750258], [5.709, 5.735284, 34.80316], [5.741473, 5.772078, 42.868727], [2.843828, 2.860042, 26.753793], [2.887499, 2.913784, 34.80316], [2.912725, 2.958721, 42.791551], [2.884101, 5.454768, 24.843705], [2.90174, 5.518742, 32.877401], [2.926744, 5.572882, 40.913215], [5.593341, 2.788986, 24.787298], [5.65364, 2.8027, 32.835843], [5.679202, 2.836706, 40.881377], [2.780883, 0.23885, 20.673854], [2.841294, 0.259314, 28.685298], [2.873259, 0.308826, 36.728919], [2.929673, 0.34321, 44.736519], [0.07949, 2.981264, 28.723621], [0.121358, 3.024868, 36.770477], [0.178427, 3.028633, 44.830011]]}}, "run_times": ["r²SCAN relaxation of a strained layer in the DFT code, 4 runs (20 atoms): 59 to 177 s each on 16 vCPUs (Intel Xeon).", "r²SCAN bands and permittivity of a strained layer in the DFT code, 2 runs (20 atoms): 84 to 129 s each on 16 vCPUs (AMD EPYC, Intel Xeon).", "r²SCAN, HSE06, dielectric-dependent hybrid and spin–orbit levels of a strained layer in the DFT code, 2 runs (20 atoms): 156 to 273 s each on 16 vCPUs (AMD EPYC).", "r²SCAN relaxation of the superlattice (120 atoms): 656 s on 16 vCPUs (Intel Xeon)."]}